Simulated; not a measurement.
{"formula": "ScZrRuPd", "space_group": "F-43m", "property": "orbital make-up of the electronic states", "method": {"name": "r²SCAN, with Löwdin's projections of the states", "program": "our DFT code", "known_error": "In our tests on 61 crystals, our DFT code and VASP agreed within 0.05 eV on a centre and 1 point on a share nine times in ten, but another choice of orbitals often changes a share by 10 to 60% of itself, and typically moves a centre by 0.1 eV, or by 0.3 for an early metal's d and 0.7 for a metal's p."}, "notes": ["Our DFT code projects the states on free atoms' orbitals, made orthogonal by Löwdin's method, and our own script averages over energy, so counts and shares are approximate.", "A shell's centre is the mean energy of the middle 80% of its filled states, over all its element's atoms, and its marks are the means around their 10% and 90% points. Its count includes its share of the bonds, so a formally empty shell has one too.", "Energies are from the Fermi level, and states are counted down to −12 eV, or −17 for Sc 3d and Zr 4d. A shell may have gaps between its marks, so its centre is a mean and needn't be a level. Weight in a distant band can pull a mark far out, and the centre too.", "Densities of states are of both spins, and are converged to about 5%, except beside narrow peaks and in dips. Those at the Fermi level are averaged over about 0.1 eV, so beside a steep edge they take in its tail.", "The rest of the states lies in shells that aren't named, such as most elements' outer s, or in no orbital, as between the atoms. Most metals' empty p shells aren't projected on, so their neighbours' counts and shares take in part of that weight.", "The d shell of Sc is wide enough to take in part of the neighbours' states, so its weight in the filled states and at the Fermi level can be too high."], "values": {"filled_shells": {"Sc 3d": {"electrons_per_atom": 1.7, "centre_eV": -2.54, "lower_mark_eV": -4.5, "upper_mark_eV": -0.5}, "Zr 4d": {"electrons_per_atom": 2.9, "centre_eV": -2.78, "lower_mark_eV": -4.7, "upper_mark_eV": -0.6}, "Ru 4d": {"electrons_per_atom": 7.5, "centre_eV": -2.39, "lower_mark_eV": -4.1, "upper_mark_eV": -1.5}, "Pd 4d": {"electrons_per_atom": 9.2, "centre_eV": -4.05, "lower_mark_eV": -4.7, "upper_mark_eV": -2.3}}, "states_at_the_fermi_level_per_eV_per_atom": 0.69, "mean_states_per_eV_per_atom_in_ranges_from_the_fermi_level": {"−1.5 to 0 eV": 0.47, "−0.3 to 0 eV": 0.57, "0 to 0.3 eV": 0.68, "0 to 1.5 eV": 0.92}, "shares_at_the_fermi_level_percent": {"Zr 4d": 33, "Sc 3d": 19, "Ru 4d": 16, "Pd 4d": 13, "the rest": 19}, "states_at_the_fermi_level_per_eV_per_atom_of_its_element": {"Sc 3d": 0.53, "Zr 4d": 0.91, "Ru 4d": 0.45, "Pd 4d": 0.35}}, "structure": {"cell": {"a": 6.54}, "sites": [["Sc", "4a", 0, 0, 0], ["Zr", "4b", 0.5, 0.5, 0.5], ["Ru", "4c", 0.25, 0.25, 0.25], ["Pd", "4d", 0.75, 0.75, 0.75]], "relaxed_in": "r²SCAN", "starting_structure": "a calculated one from the Alexandria database"}, "ground_state": {"method": "r²SCAN", "program": "our DFT code", "energy_above_hull_meV_per_atom": 94, "magnetic_order": "none"}, "notes_on_the_results": {"notes": ["Within 1.5 eV of the Fermi level the density of states, per eV and atom and averaged over about 0.1 eV, is highest (1.56) at +1.40 eV. Within 1.5 eV of the Fermi level it is lowest (0.33) at −0.40 eV."]}, "run_times": {"this_property": ["Our DFT code, r²SCAN single point with density of states (4 atoms, 10×10×10 k-mesh, 17×17×17 k-mesh for the density of states): 18 s on 4 vCPUs (AMD EPYC)."]}}